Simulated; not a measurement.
{"formula": "Ba2GdCl7", "space_group": "P2_1/c", "property": "surface energy and band edges", "of": {"face": "(0 1 0)", "terminations": ["Ba, with Cl at 0.09 Å and Cl at 0.33 Å beneath it as cut", "Cl, with Gd at 0.26 Å beneath it as cut"]}, "method": {"name": "r²SCAN+rVV10 on a slab, with HSE06 for the band edges that are marked so", "program": "dft", "known_error": "Magnets with a gap are untested, and on ten faces of other crystals ionisation energies were on average 0.8 eV too low in r²SCAN and 0.4 eV off in HSE06, and up to 1.7 and 1.1 too low."}, "notes": ["The slab was started in the crystal's magnetic order, and no other was tried at the face.", "The band edges are the crystal's own, and leave out the face's states in the gap, which either side may hold.", "The moments are sizes, for each element's outermost atoms, however deep those lie. Each is within a sphere whose radius is about 0.4 of its atom's shortest bond, so a change in that bond at the face changes the value by that alone.", "The slab's two sides differ, so its energy and stress are their means, and any pair of numbers is in the order of the terminations.", "The slab's atoms weren't shaken in DFT, so any distortion that orders the orbitals at the face may have been missed. In our tests with a U on six faces whose ions have a choice of orbitals, shaking lowered two surface energies, by 12 and 23%.", "The slab is bare and stoichiometric. A learned potential (PET-OMat, with Tb for Gd) chose its cut and starting positions, from which r²SCAN+rVV10 relaxed it, with its middle held. A reconstruction may have been missed.", "The remaining notes are on the crystal's structure and ground state.", "The gap of a halide in r²SCAN+rVV10 is typically 25 to 35% too narrow, by our tests.", "r²SCAN+rVV10 can choose the wrong magnetic order, or give one to a crystal that really has none."], "caution": "Some of these results are doubtful; see the notes after them.", "values": {"mean_surface_energy_J_per_m2": 0.49, "ionisation_energy_eV": [6.56, 7.62], "electron_affinity_eV": [2.7, 3.76], "ionisation_energy_hse06_eV": [7.11, 8.19], "electron_affinity_hse06_eV": [1.12, 2.2], "filled_surface_states_above_valence_top_eV": 0.66, "mean_tensile_surface_stress_averaged_over_directions_N_per_m": 0.2, "outer_atoms_move_out_from_slab_middle_A": [{"Ba": -0.42}, {"Cl": 0.76}], "moment_within_spheres_of_topmost_atoms_μB": [{"Gd": 6.96}, {"Gd": 6.92}], "their_moment_within_spheres_in_the_crystal_μB": [{"Gd": 6.96}, {"Gd": 6.96}]}, "structure": {"cell": {"a": 6.763, "b": 15.57, "c": 10.53, "beta": 90.66}, "sites": [["Ba", "4e", 0.2361, 0.0616, 0.3248], ["Ba", "4e", 0.2369, 0.7209, 0.4486], ["Gd", "4e", 0.2825, 0.1266, 0.7839], ["Cl", "4e", 0.0087, 0.242, 0.305], ["Cl", "4e", 0.0104, 0.1044, 0.5843], ["Cl", "4e", 0.2077, 0.5433, 0.2873], ["Cl", "4e", 0.2171, 0.143, 0.0361], ["Cl", "4e", 0.3582, 0.57, 0.6221], ["Cl", "4e", 0.4954, 0.6036, 0.9297], ["Cl", "4e", 0.4963, 0.727, 0.2014]], "relaxed_in": "r²SCAN+rVV10", "starting_structure": "a measured one from the Crystallography Open Database", "slab": {"atoms": 80, "thickness_A": 31.1, "surface_cell": {"a": 6.76, "b": 10.53, "gamma": 90.7}}}, "ground_state": {"method": "r²SCAN+rVV10", "program": "dft", "energy_above_hull_meV_per_atom": 0, "magnetic_order": "ferromagnetic", "kind_of_order_is_decided_in_this_method": false}, "notes_on_the_results": {"notes": ["Relaxing moves Cl atoms by up to 1.2 Å, so the values are of a face that has rearranged, and may no longer end as it was cut.", "The cut breaks 9.8 Ba–Cl (3.08 to 3.31 Å) and 2.8 Gd–Cl (2.73 to 2.77 Å) bonds per nm², besides 1.4 Ba–Cl (3.89 Å) contacts, for the two new faces together.", "Another cut of this face gives 0.48 J/m².", "The remaining notes are on the crystal's structure and ground state.", "Learned potentials relaxed some other structures of this formula and put them higher, and DFT didn't calculate them, so one may still be lower.", "The magnetic order is undecided, since the lowest states are too close to rank with confidence."]}, "run_times": {"this_property": ["The learned potential PET-OMat, first guess at the structure, which DFT may not use (40 atoms): 14 s on 4 vCPUs (AMD EPYC).", "The learned potential PET-OMat, screening and relaxations of candidate slabs, 4 runs: from 84 s (at most 96 atoms, 1 face) to 6.8 min (at most 96 atoms, 10 faces) on 16 vCPUs (AMD EPYC), summing to 17 min.", "r²SCAN+rVV10 relaxation in a fixed cell, 7 runs (spin-polarised, cell with vacuum): from 45 s (40 atoms, 6 k-points, 9 steps) to 7.2 min (120 atoms, 2 k-points, 8 steps) on 16 vCPUs, summing to 24 min.", "r²SCAN+rVV10 relaxation in a fixed cell (200 atoms, 2 k-points, spin-polarised, cell with vacuum, 7 steps): 7.9 min on 32 vCPUs (Intel Xeon).", "r²SCAN+rVV10 single point, 15 runs (spin-polarised): from 14 s (40 atoms, 12 k-points) to 4.2 min (80 atoms, 6 k-points, cell with vacuum) on 16 vCPUs, summing to 17 min.", "r²SCAN+rVV10 single point (200 atoms, 4 k-points, spin-polarised, cell with vacuum): 7.4 min on 32 vCPUs (Intel Xeon).", "r²SCAN+rVV10 single point with band energies (200 atoms, 4 k-points, bands at 12 k-points, spin-polarised, cell with vacuum): 39 min on 32 vCPUs (Intel Xeon).", "r²SCAN+rVV10 single point with band energies, 5 runs (6 k-points, spin-polarised): from 18 s (40 atoms, bands at 1 k-point) to 6.6 min (80 atoms, bands at 17 k-points, cell with vacuum) on 16 vCPUs, summing to 14 min.", "HSE06 single point (40 atoms, 6 k-points, spin-polarised): 48 s on 32 vCPUs (Intel Xeon).", "HSE06 single point, 4 runs (spin-polarised, cell with vacuum): from 83 s (40 atoms, 4 k-points) to 16 min (120 atoms, 1 k-point) on 16 vCPUs, summing to 23 min.", "Together these used 55 vCPU-hours.", "These runs were for 4 cuts of its faces together."]}}